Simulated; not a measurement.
{"formula": "Sr2MoO4", "space_group": "I4/mmm", "property": "surface energy and work function", "of": {"face": "(1 0 1)", "termination": "half a plane of O, with Sr at 0.56 Å beneath it as cut"}, "method": {"name": "r²SCAN on a slab", "program": "dft", "known_error": "In our r²SCAN tests on four faces of Fe and Ni, work functions were 0.25 to 1.0 eV too low, and Fe's mean surface energy matched measurement; other magnets' are untested."}, "notes": ["The slab was started in the crystal's magnetic order, and no other was tried at the face.", "The surface stress is rough: in our test on one face of a metal, it went from 0.8 to 1.9 N/m with the mesh and the thickness.", "The moments are sizes, for each element's outermost atoms, however deep those lie. Each is within a sphere whose radius is about 0.4 of its atom's shortest bond, so a change in that bond at the face changes the value by that alone.", "The cut leaves half of one plane on each side, and a face that ends in a whole plane can have very different values.", "The cut breaks 30.6 Sr–O (2.72 to 2.79 Å) and 3.8 Mo–O (1.99 Å) bonds per nm², for the two new faces together.", "In r²SCAN+U (U = 2.7 eV on Mo) the crystal is a metal. Here it's relaxed and cut without the U, since our slabs can't be started from the orbitals that it fills with one. The slab's d or f electrons may still have settled in other orbitals than the crystal's, which isn't checked directly.", "The slab's atoms weren't shaken in DFT, so any distortion that orders the orbitals at the face may have been missed. In our tests with a U on six faces whose ions have a choice of orbitals, shaking lowered two surface energies, by 12 and 23%.", "The slab is bare and stoichiometric. A learned potential (PET-OMat) chose its cut and starting positions, from which r²SCAN relaxed it. A reconstruction may have been missed, and no other thickness was tried.", "The remaining notes are on the crystal's structure and ground state.", "Without a U, r²SCAN can turn an insulating oxide or halide with moments into a metal.", "r²SCAN can give a metal moments that are too large, or that the real one lacks, and can choose the wrong order."], "caution": "Some of these results are doubtful; see the notes after them.", "values": {"surface_energy_J_per_m2": 1.25, "work_function_eV": 2.69, "tensile_surface_stress_averaged_over_directions_N_per_m": 0.0, "outer_atoms_move_out_from_slab_middle_A": {"O": -0.25}, "moment_within_spheres_of_topmost_atoms_μB": {"Mo": {"least": 0.06, "greatest": 0.93}}, "their_moment_within_spheres_in_the_crystal_μB": {"Mo": 0.85}}, "structure": {"cell": {"a": 3.934, "c": 12.818}, "sites": [["Sr", "4e", 0, 0, 0.352], ["Mo", "2a", 0, 0, 0], ["O", "4c", 0, 0.5, 0], ["O", "4e", 0, 0, 0.1629]], "relaxed_in": "r²SCAN", "starting_structure": "a calculated one from the Materials Project", "slab": {"atoms": 56, "thickness_A": 15.2, "surface_cell": {"a": 3.89, "b": 13.42, "gamma": 90.0}}}, "ground_state": {"method": "r²SCAN", "program": "dft", "energy_above_hull_meV_per_atom": 0, "magnetic_order": "antiferromagnetic"}, "notes_on_the_results": {"notes": ["The final run leaves forces of up to 0.39 eV/Å, so the slab isn't fully relaxed.", "The final run lies 0.02 J/m² above the end of the relaxation, so it may be in another state of its spins or orbitals, in which the atoms weren't relaxed.", "Another cut of this face gives 1.23 J/m², as the mean of its two sides.", "The remaining notes are on the crystal's structure and ground state.", "In its magnetic order, a distortion strains the crystal by up to 1.1%, which is averaged out in the structure that is given."]}, "run_times": {"this_property": ["The learned potential PET-OMat, first guess at the structure, which DFT may not use (14 atoms): 6 s on 4 vCPUs (AMD EPYC).", "The learned potential PET-OMat, screening and relaxations of candidate slabs, 4 runs: from 47 s (at most 96 atoms, 1 face) to 4.8 min (at most 96 atoms, 10 faces) on 16 vCPUs, summing to 9.5 min.", "r²SCAN relaxation in a fixed cell, 4 runs (spin-polarised, cell with vacuum): from 83 s (28 atoms, 50 k-points, 5 steps) to 55 min (56 atoms, 30 k-points, 8 steps) on 16 vCPUs (AMD EPYC), summing to 1.7 h.", "r²SCAN single point, 8 runs (spin-polarised): from 56 s (14 atoms, 1,078 k-points) to 23 min (56 atoms, 70 k-points, cell with vacuum) on 16 vCPUs (AMD EPYC), summing to 56 min.", "r²SCAN single point with band energies (56 atoms, 48 k-points, bands at 17 k-points, spin-polarised, cell with vacuum): 45 min on 16 vCPUs (AMD EPYC).", "Together these used 56 vCPU-hours.", "These runs were for 4 cuts of its faces together."]}}